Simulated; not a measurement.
{"formula": "Fe5As", "space_group": "Cmmm", "property": "optical response and colour of a metal", "method": {"name": "r²SCAN", "program": "dft", "known_error": "In our tests on 21 metals, its reflectance near 633 nm missed the measured one by 4 percentage points in the median, but by 19 to 28 in copper, TiN and AuAl₂, and in an earlier test by 38 in VN."}, "notes": ["The spectrum is that of independent particles, without local fields or spin–orbit coupling. The free electrons' damping isn't calculated, but taken as 0.1 eV. The transitions between bands are smeared by 0.1 eV, and their lifetimes, which would smooth peaks and dips, are left out.", "A reflectance is a flat surface's at normal incidence, and the colour is that of its mirror reflection in daylight. They and ε are means over polarisations. The film is free-standing and has that mean ε, and the sunlight is AM1.5G. The sphere is far smaller than the wavelength, and a value for a range is a mean over photon energy.", "These are the figures of the magnetic order that is given, and can change much with that order. The plasma energy and colour can be far off if the moments are false.", "The lowest plasmon is taken as the first energy at which ε₁ rises through zero with an ε₂ under 2, or under 5 if that zero is sharp. The strongest peak of energy loss can lie far higher. Over 8 eV ε₁ often grazes zero, so the plasmon can be many eV wide, and another zero could have counted. Its energy hasn't been tested against measurement.", "The remaining notes are on the crystal's structure and ground state.", "r²SCAN puts the magnetic metals Cr, Fe and Co too low in energy beside many of their compounds, so one that has been made can seem unstable, most of all where that element is among its competing phases.", "r²SCAN can give a metal moments that are too large, or that the real one lacks, and can choose the wrong order."], "structure": {"cell": {"a": 3.179, "b": 11.742, "c": 3.953}, "sites": [["Fe", "2a", 0, 0, 0], ["Fe", "4i", 0, 0.3336, 0], ["Fe", "4j", 0, 0.1684, 0.5], ["As", "2c", 0.5, 0, 0.5]], "relaxed_in": "r²SCAN", "starting_structure": "a calculated one from the Alexandria database"}, "values": {"unscreened_plasma_energy_of_free_electrons_eV": 4.89, "least_unscreened_plasma_energy_over_polarisations_eV": 4.38, "polarisation_of_plasmon_and_onset": "along a", "lowest_plasmon_eV": 18.37, "interband_onset_eV": null, "reflectance_percent": {"450 nm": 50, "550 nm": 54, "633 nm": 59, "650 nm": 59}, "permittivity_at_633_nm": {"ε1": -4.3, "ε2": 21}, "interband_ε2": {"0.5 eV": 71, "0.75 eV": 43, "1 eV": 35, "1.25 eV": 29, "1.5 eV": 27, "2 eV": 20, "3 eV": 14, "5 eV": 7.2}, "plasmonic_quality_−ε1/ε2_at_633_nm": 0.21, "colour_CIELAB": {"L*": 79, "a*": 2, "b*": 4, "C*": 5}, "sunlight_absorbed_by_an_opaque_piece_percent": 38, "daylight_through_a_10_nm_film_percent": 24, "width_of_hyperbolic_range_eV": 0.0, "absorption_of_a_small_sphere_in_water_um2_per_um3": {"400 to 700 nm": 16, "700 to 1350 nm": 4.9}, "mean_interband_ε2_from_800_to_2500_nm": 38}, "ground_state": {"method": "r²SCAN", "program": "dft", "energy_above_hull_meV_per_atom": 40, "magnetic_order": "ferromagnetic"}, "notes_on_the_results": {"notes": ["The free electrons' plasma energy is 4.89 eV (5.3 along a, 4.4 along b and 4.9 along c). The plasmon is given for light polarised along a, where the crystal conducts best. That polarisation's ε₁ first rises through zero at 6.06 eV, but with an ε₂ of 6.3 that is too damped to count as a plasmon. The lowest zero that is sharp, or has little loss, is the plasmon at 18.37 eV.", "For light polarised along a, the ε₂ of the transitions between bands is already over 1 at 0.3 eV, the lowest energy that is looked at, so no onset is given. A clear window, in which it stays under 1 just above the plasmon, is looked for only where the plasmon lies under 5 eV.", "The absorption of a small sphere of it in water has no strong, clear peak between 0.5 and 5 eV, but rises to 66 μm² per μm³ by 5 eV. The sphere's plasmon needs ε₁ near −3.5 and a small ε₂.", "From 6.06 eV to 6.58 eV, ε₁ is negative for one polarisation and positive for another, and that is the widest of several such stretches. But to count as hyperbolic it has to be larger in size than ε₂ in both, and no such range is 0.05 eV wide. Within that stretch it comes nearest at 6.13 eV, where ε is 0.55 + 6.6i along a, −0.23 + 6.1i along b and −0.49 + 6.3i along c."]}, "run_times": {"this_property": ["r²SCAN single point with independent-particle optics (6 atoms, 1,536 k-points, 768-point k-mesh for the optics, 105 bands, k·p interpolation between the k-points, spin-polarised): 43 s on 16 vCPUs (AMD EPYC)."]}}